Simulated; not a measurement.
{"material": "amorphous Al₀.₉Si₀.₁N₁.₀₃ on InAlAs₂", "family": "amorphous insulators on silicon, germanium and other cubic channels", "design": {"channel": "InAlAs2", "host": "Al", "guest": "Si", "share": 0.1, "nitrogen": 1}, "what": "one periodic stack of amorphous Al₀.₉Si₀.₁N₁.₀₃ and InAlAs₂(001), with two interfaces", "formula": "Al110In24As40N106Si9", "method": "A stack is periodic, with two abrupt interfaces on InAlAs₂(001), and has no native oxide, interlayer, hydrogen or fixed charge. Both of the channel's faces end in Al and In. The insulator has just enough extra anions to take the electrons of the faces' cut bonds. The channel is an unstrained, ordered cell of eight atoms, and not a random alloy. The insulator was melted and quenched between the faces by the learned potential PET-MAD, with every mass set to 25 u, under restraints that keep the channel whole, its back bonds free of anions, the anions apart and the film unpolarised. Then r²SCAN relaxed it for up to about eight steps at one k-point, with the channel's inner planes held, and lined up the two sides by the potentials at their atoms. The insulator's edges are medians over 6 cells of the glass alone, which PET-MAD quenched and r²SCAN relaxed. They are from PBE0 with 1/ε∞ of exact exchange, in one snapshot of PET-MAD's zero-point and 300 K vibrations. The channel's edges are HSE06's at r²SCAN's lattice, with the valence edge raised as spin–orbit coupling raises r²SCAN's. The code is our DFT code, but for the channel's lattice and spin–orbit shift and the glass's ε∞, which are VASP's.", "check_against_measurements": {"summary": "This method failed its check, against internal photoemission from one group on 12 channels and photoemission from seven groups on silicon. Between channels, a change in the insulator's conduction edge over the channel's valence edge was 0.68 eV off (root mean square), where 0.5 was allowed and predicting no change gives 0.70. A change of insulator was 0.69 eV off for electrons, against 0.64, and 0.87 for holes, against 0.92. Without silica, both were about twice as far off as predicting no change. Against internal photoemission, the conduction edges of insulators other than silica lay 0.5 eV too low on silicon, on average, and 0.5 eV too high on germanium. Barriers for holes were 0.7 eV too high on average, and Al₂O₃'s and HfO₂'s on silicon 0.9 to 2.3 eV too high. Nine of the alloy channels weren't compared, SiGe among them. The channel's gap, which the barrier for electrons subtracts, is unchecked, as are the density, the permittivity and the bonds.", "properties": {}}, "caveats": ["The potential feels no long-range field, and it sets where the ions near the interface end up, and so the interface's dipole. Melting eight pairs again in r²SCAN moved their mean barriers by up to 0.7 eV, and the standard errors leave that out.", "A stack has a gap if r²SCAN gives it over 0.3 eV at its one k-point. The others are averaged in, and the mean is unsound if they are the majority.", "By our own rule, a cell is partly crystallised if its cations' strongest Bragg peak is over half a perfect crystal's. Glassy ones have 0.15 to 0.4 of it, and some lie between.", "The hybrid's gaps of these glasses can miss those of real films by about 2 eV either way. Silica's is 9.9 eV against a measured 8.9 (Afanas'ev and Stesmans, 2000)."], "this_stack": {"electron_barrier_ev": 0.816, "hole_barrier_ev": 1.561, "r2scan_gap_at_one_k_point_ev": 1.441}, "mean_of_all_stacks": {"electron_barrier_ev": 0.918, "hole_barrier_ev": 1.457, "percent_with_a_gap": 90.0}, "partly_crystallised": false, "strongest_bragg_peak_of_the_cations": 0.254, "mean_atom_of_the_channel_faces": {"bonds_to_insulator_anions": 1.938, "bonds_to_insulator_cations": 0.625, "bonds_along_the_face": 0.0, "share_with_under_four_bonds": 0.062}, "largest_force_left_ev_angstrom": 0.034, "quench_ps": 13.8, "structure_from_learned_potential": {"lattice_angstrom": [[11.771, 0.0, 0.0], [0.0, 11.771, 0.0], [0.0, 0.0, 33.638]], "sites_fractional": [["Al", 0.961, 0.9873, 0.4521], ["In", 0.2701, 0.2624, 0.4522], ["Al", 0.9646, 0.4898, 0.4382], ["In", 0.2883, 0.798, 0.4245], ["Al", 0.4896, 0.0093, 0.4316], ["In", 0.7627, 0.2855, 0.4164], ["Al", 0.4817, 0.4803, 0.4523], ["In", 0.7441, 0.754, 0.4253], ["As", 0.1156, 0.3729, 0.402], ["As", 0.3768, 0.1416, 0.3932], ["As", 0.1011, 0.8781, 0.3943], ["As", 0.3932, 0.6193, 0.3991], ["As", 0.5935, 0.3932, 0.3926], ["As", 0.8943, 0.1235, 0.3918], ["As", 0.6002, 0.8762, 0.388], ["As", 0.8849, 0.6232, 0.3875], ["Al", 0.0085, 0.2543, 0.3509], ["In", 0.2469, 0.002, 0.3511], ["Al", 0.0051, 0.7507, 0.3482], ["In", 0.2462, 0.4981, 0.3541], ["Al", 0.496, 0.2516, 0.3491], ["In", 0.7507, 0.0015, 0.349], ["Al", 0.4952, 0.7416, 0.3485], ["In", 0.7459, 0.4998, 0.3474], ["As", 0.1142, 0.125, 0.3062], ["As", 0.3858, 0.375, 0.3062], ["As", 0.1142, 0.625, 0.3062], ["As", 0.3858, 0.875, 0.3062], ["As", 0.6142, 0.125, 0.3062], ["As", 0.8858, 0.375, 0.3062], ["As", 0.6142, 0.625, 0.3062], ["As", 0.8858, 0.875, 0.3062], ["Al", 0.0, 0.0, 0.2624], ["In", 0.25, 0.25, 0.2624], ["Al", 0.0, 0.5, 0.2624], ["In", 0.25, 0.75, 0.2624], ["Al", 0.5, 0.0, 0.2624], ["In", 0.75, 0.25, 0.2624], ["Al", 0.5, 0.5, 0.2624], ["In", 0.75, 0.75, 0.2624], ["As", 0.1142, 0.375, 0.2187], ["As", 0.3858, 0.125, 0.2187], ["As", 0.1142, 0.875, 0.2187], ["As", 0.3858, 0.625, 0.2187], ["As", 0.6142, 0.375, 0.2187], ["As", 0.8858, 0.125, 0.2187], ["As", 0.6142, 0.875, 0.2187], ["As", 0.8858, 0.625, 0.2187], ["Al", 0.0, 0.25, 0.175], ["In", 0.25, 0.0, 0.175], ["Al", 0.0, 0.75, 0.175], ["In", 0.25, 0.5, 0.175], ["Al", 0.5, 0.25, 0.175], ["In", 0.75, 0.0, 0.175], ["Al", 0.5, 0.75, 0.175], ["In", 0.75, 0.5, 0.175], ["As", 0.1142, 0.125, 0.1312], ["As", 0.3858, 0.375, 0.1312], ["As", 0.1142, 0.625, 0.1312], ["As", 0.3858, 0.875, 0.1312], ["As", 0.6142, 0.125, 0.1312], ["As", 0.8858, 0.375, 0.1312], ["As", 0.6142, 0.625, 0.1312], ["As", 0.8858, 0.875, 0.1312], ["Al", 0.9929, 0.0054, 0.0864], ["In", 0.2458, 0.2589, 0.0856], ["Al", 0.0007, 0.5001, 0.0838], ["In", 0.2641, 0.7385, 0.0854], ["Al", 0.4973, 0.0065, 0.0866], ["In", 0.7553, 0.2501, 0.0826], ["Al", 0.5089, 0.4896, 0.0866], ["In", 0.7615, 0.7454, 0.0851], ["As", 0.1048, 0.3705, 0.0381], ["As", 0.4011, 0.1507, 0.0422], ["As", 0.1298, 0.8928, 0.049], ["As", 0.4095, 0.6116, 0.0409], ["As", 0.6335, 0.3893, 0.0373], ["As", 0.8828, 0.1169, 0.0334], ["As", 0.6283, 0.8884, 0.0457], ["As", 0.907, 0.6401, 0.0355], ["Al", 0.0142, 0.2122, 0.9836], ["In", 0.2449, 0.0395, 0.0064], ["Al", 0.0556, 0.7758, 0.9963], ["In", 0.2403, 0.5103, 0.9982], ["Al", 0.539, 0.2555, 0.9887], ["In", 0.7186, 0.0155, 0.9874], ["Al", 0.5554, 0.7484, 0.0006], ["In", 0.7486, 0.5476, 0.9898], ["Al", 0.9369, 0.4968, 0.5856], ["Al", 0.4903, 0.8954, 0.4967], ["Si", 0.9761, 0.3662, 0.8409], ["Al", 0.8304, 0.4533, 0.7699], ["Al", 0.8366, 0.8175, 0.6655], ["Al", 0.4977, 0.0909, 0.8159], ["Al", 0.1136, 0.6808, 0.9321], ["N", 0.8031, 0.8817, 0.6112], ["N", 0.7363, 0.715, 0.694], ["Al", 0.9747, 0.448, 0.6818], ["Al", 0.3119, 0.651, 0.7732], ["N", 0.2307, 0.6205, 0.5239], ["N", 0.9002, 0.6468, 0.6026], ["Si", 0.6112, 0.6668, 0.5095], ["Al", 0.2242, 0.4763, 0.5556], ["Al", 0.208, 0.7072, 0.8439], ["N", 0.1254, 0.113, 0.9639], ["N", 0.993, 0.4302, 0.7895], ["N", 0.9453, 0.8593, 0.8428], ["Al", 0.0948, 0.1222, 0.5062], ["Al", 0.0733, 0.4034, 0.9259], ["Al", 0.3447, 0.909, 0.8084], ["Al", 0.8681, 0.0059, 0.7268], ["N", 0.5925, 0.257, 0.5381], ["Al", 0.8682, 0.0962, 0.5411], ["Al", 0.8297, 0.3192, 0.9193], ["N", 0.5509, 0.0165, 0.8978], ["N", 0.0964, 0.4066, 0.8662], ["Al", 0.904, 0.7036, 0.8347], ["Al", 0.0329, 0.686, 0.6351], ["N", 0.968, 0.299, 0.9424], ["N", 0.5957, 0.0146, 0.473], ["N", 0.6574, 0.7296, 0.5564], ["N", 0.1781, 0.7255, 0.6109], ["N", 0.3724, 0.9278, 0.459], ["Al", 0.2405, 0.8599, 0.6349], ["N", 0.105, 0.0632, 0.8007], ["Al", 0.0911, 0.9398, 0.6806], ["Al", 0.8675, 0.2764, 0.6138], ["Al", 0.0944, 0.9298, 0.8345], ["N", 0.0121, 0.0356, 0.554], ["N", 0.3813, 0.8962, 0.6149], ["Al", 0.1018, 0.7281, 0.706], ["N", 0.8339, 0.4123, 0.7057], ["N", 0.5265, 0.5283, 0.5063], ["Al", 0.1802, 0.5324, 0.7047], ["Al", 0.6279, 0.2567, 0.7662], ["Al", 0.6765, 0.4427, 0.7127], ["N", 0.2259, 0.3671, 0.9419], ["Al", 0.6702, 0.9894, 0.7848], ["Al", 0.8204, 0.5192, 0.4974], ["N", 0.9894, 0.7739, 0.5346], ["N", 0.6113, 0.0253, 0.6184], ["N", 0.2028, 0.2047, 0.8709], ["Al", 0.3983, 0.6272, 0.5204], ["N", 0.0584, 0.5877, 0.6759], ["Al", 0.6245, 0.6381, 0.8611], ["N", 0.706, 0.9753, 0.8422], ["Al", 0.7225, 0.0473, 0.8933], ["Al", 0.6534, 0.8495, 0.7099], ["Al", 0.7211, 0.3355, 0.5619], ["N", 0.3199, 0.5722, 0.6786], ["N", 0.3799, 0.3476, 0.7132], ["N", 0.5749, 0.1153, 0.9653], ["Al", 0.3473, 0.1442, 0.8676], ["Al", 0.4404, 0.0291, 0.9404], ["N", 0.0515, 0.2651, 0.4939], ["N", 0.1182, 0.3886, 0.7141], ["Al", 0.7434, 0.6097, 0.5842], ["N", 0.385, 0.7958, 0.7641], ["N", 0.8391, 0.1614, 0.6494], ["Al", 0.3703, 0.8169, 0.7111], ["N", 0.4384, 0.1053, 0.6649], ["N", 0.5086, 0.5799, 0.899], ["N", 0.827, 0.042, 0.7773], ["Si", 0.0782, 0.1012, 0.7499], ["Al", 0.2916, 0.1118, 0.6416], ["N", 0.801, 0.931, 0.9216], ["Al", 0.0289, 0.317, 0.544], ["N", 0.9956, 0.2218, 0.7529], ["Al", 0.0781, 0.9072, 0.5309], ["Al", 0.7383, 0.7791, 0.917], ["N", 0.1278, 0.2365, 0.5773], ["N", 0.6194, 0.4137, 0.8609], ["N", 0.4194, 0.5407, 0.7522], ["N", 0.2228, 0.8346, 0.6899], ["Al", 0.5315, 0.7083, 0.9278], ["Si", 0.5478, 0.5257, 0.7824], ["N", 0.6655, 0.8314, 0.7638], ["N", 0.5138, 0.8272, 0.6834], ["Al", 0.6708, 0.9252, 0.5783], ["Al", 0.8944, 0.7908, 0.5797], ["N", 0.8691, 0.1029, 0.4826], ["Si", 0.0802, 0.3379, 0.7617], ["N", 0.6196, 0.5919, 0.6177], ["N", 0.7522, 0.4581, 0.9346], ["N", 0.0544, 0.6495, 0.834], ["N", 0.6318, 0.2858, 0.7092], ["Al", 0.2784, 0.2123, 0.5514], ["N", 0.9526, 0.2245, 0.8372], ["Al", 0.3626, 0.5635, 0.8725], ["Al", 0.5321, 0.6885, 0.5884], ["Si", 0.3702, 0.9722, 0.5717], ["N", 0.7674, 0.948, 0.691], ["N", 0.2114, 0.144, 0.7328], ["Al", 0.2097, 0.2054, 0.9297], ["N", 0.7923, 0.4872, 0.5516], ["N", 0.4077, 0.3589, 0.47], ["N", 0.6785, 0.5265, 0.7576], ["Al", 0.8564, 0.539, 0.9019], ["N", 0.5197, 0.3362, 0.9401], ["N", 0.4927, 0.9742, 0.5437], ["N", 0.5567, 0.5073, 0.6835], ["N", 0.8485, 0.874, 0.4628], ["N", 0.8699, 0.2549, 0.5556], ["N", 0.7274, 0.3533, 0.6199], ["N", 0.2247, 0.3215, 0.7898], ["Al", 0.5039, 0.1571, 0.6136], ["N", 0.3648, 0.1646, 0.9229], ["N", 0.0575, 0.4742, 0.5494], ["Al", 0.5914, 0.097, 0.5256], ["Al", 0.2427, 0.1495, 0.7873], ["Al", 0.4915, 0.9567, 0.6498], ["N", 0.2214, 0.851, 0.8307], ["N", 0.8769, 0.6359, 0.7803], ["N", 0.0649, 0.0069, 0.8848], ["N", 0.0168, 0.0015, 0.7209], ["N", 0.0111, 0.5586, 0.921], ["N", 0.7956, 0.6671, 0.8767], ["Al", 0.7584, 0.0291, 0.6431], ["Al", 0.3639, 0.3865, 0.7683], ["Al", 0.3014, 0.7935, 0.9654], ["N", 0.9776, 0.3888, 0.6273], ["N", 0.732, 0.0172, 0.5396], ["Al", 0.2824, 0.6034, 0.6259], ["Al", 0.7665, 0.277, 0.6785], ["Al", 0.8895, 0.7409, 0.4902], ["N", 0.583, 0.111, 0.7727], ["Al", 0.2589, 0.9849, 0.491], ["Al", 0.7415, 0.3225, 0.8485], ["N", 0.4959, 0.2075, 0.8548], ["Si", 0.4985, 0.351, 0.8445], ["Al", 0.4863, 0.2498, 0.6862], ["N", 0.2903, 0.9437, 0.9496], ["N", 0.2551, 0.1384, 0.5035], ["N", 0.5014, 0.9109, 0.8218], ["N", 0.3696, 0.3978, 0.8677], ["N", 0.2304, 0.4656, 0.6101], ["Al", 0.4735, 0.3601, 0.5206], ["Al", 0.3724, 0.3379, 0.9219], ["Si", 0.4203, 0.4948, 0.7031], ["N", 0.2499, 0.8996, 0.5427], ["Al", 0.7466, 0.6801, 0.7535], ["N", 0.3419, 0.3574, 0.5541], ["Al", 0.566, 0.1928, 0.9101], ["N", 0.4917, 0.7415, 0.4977], ["N", 0.4888, 0.3149, 0.6311], ["N", 0.0981, 0.9773, 0.4808], ["N", 0.6032, 0.7854, 0.8858], ["N", 0.8623, 0.413, 0.8674], ["N", 0.2412, 0.2599, 0.6477], ["Al", 0.0966, 0.557, 0.8736], ["Al", 0.7512, 0.9905, 0.4842], ["Al", 0.2278, 0.3458, 0.8471], ["N", 0.9618, 0.5977, 0.48], ["Al", 0.1387, 0.9737, 0.9331], ["N", 0.308, 0.6034, 0.8233], ["Al", 0.0898, 0.0917, 0.5962], ["N", 0.7288, 0.2086, 0.8949], ["Al", 0.2346, 0.2746, 0.7026], ["Al", 0.6005, 0.4522, 0.9144], ["N", 0.6673, 0.7018, 0.9619], ["Al", 0.0692, 0.6108, 0.5197], ["N", 0.1577, 0.6351, 0.7485], ["Al", 0.2561, 0.7428, 0.5628], ["N", 0.355, 0.1155, 0.5869], ["N", 0.1866, 0.6894, 0.9807], ["Al", 0.903, 0.257, 0.4845], ["Si", 0.5811, 0.9119, 0.8641], ["Al", 0.8803, 0.1963, 0.7894], ["Al", 0.847, 0.9563, 0.8224], ["N", 0.2239, 0.6384, 0.8948], ["Al", 0.6122, 0.6525, 0.6695], ["N", 0.3867, 0.6564, 0.5783], ["N", 0.5076, 0.375, 0.7925], ["Al", 0.5969, 0.4327, 0.6333], ["N", 0.7631, 0.3071, 0.7912], ["N", 0.3451, 0.0706, 0.816], ["N", 0.9959, 0.8102, 0.6693], ["N", 0.8476, 0.3923, 0.462], ["Al", 0.3446, 0.353, 0.6138], ["Al", 0.0712, 0.1374, 0.8528], ["N", 0.5641, 0.6427, 0.8112], ["N", 0.739, 0.6559, 0.4838], ["Al", 0.5304, 0.7833, 0.7895], ["Al", 0.1301, 0.3432, 0.6212], ["Al", 0.9503, 0.9041, 0.9015], ["Al", 0.0337, 0.5921, 0.7841], ["N", 0.0459, 0.8313, 0.9406], ["N", 0.4479, 0.777, 0.9643], ["N", 0.1613, 0.0086, 0.6354]]}, "structure_after_r2scan": {"lattice_angstrom": [[11.771, 0.0, 0.0], [0.0, 11.771, 0.0], [0.0, 0.0, 33.638]], "sites_fractional": [["Al", 0.9649, 0.9549, 0.4576], ["In", 0.2687, 0.2407, 0.4566], ["Al", 0.9669, 0.4762, 0.4397], ["In", 0.283, 0.7891, 0.4276], ["Al", 0.4898, 0.9914, 0.4366], ["In", 0.7518, 0.288, 0.4167], ["Al", 0.4762, 0.4618, 0.4565], ["In", 0.7422, 0.7352, 0.4284], ["As", 0.1203, 0.3642, 0.4038], ["As", 0.3793, 0.1279, 0.3968], ["As", 0.0972, 0.8734, 0.3964], ["As", 0.3919, 0.6142, 0.4016], ["As", 0.5831, 0.3924, 0.3933], ["As", 0.8934, 0.1307, 0.3947], ["As", 0.6033, 0.8667, 0.3912], ["As", 0.8879, 0.6139, 0.3895], ["Al", 0.0076, 0.2558, 0.3512], ["In", 0.2445, 0.9988, 0.3519], ["Al", 0.0011, 0.7473, 0.3488], ["In", 0.2451, 0.4957, 0.3546], ["Al", 0.4907, 0.2452, 0.35], ["In", 0.7491, 0.9992, 0.3508], ["Al", 0.4934, 0.7396, 0.3494], ["In", 0.7437, 0.4978, 0.3479], ["As", 0.1142, 0.125, 0.3062], ["As", 0.3858, 0.375, 0.3062], ["As", 0.1142, 0.625, 0.3062], ["As", 0.3858, 0.875, 0.3062], ["As", 0.6142, 0.125, 0.3062], ["As", 0.8858, 0.375, 0.3062], ["As", 0.6142, 0.625, 0.3062], ["As", 0.8858, 0.875, 0.3062], ["Al", 0.0, 0.0, 0.2624], ["In", 0.25, 0.25, 0.2624], ["Al", 0.0, 0.5, 0.2624], ["In", 0.25, 0.75, 0.2624], ["Al", 0.5, 0.0, 0.2624], ["In", 0.75, 0.25, 0.2624], ["Al", 0.5, 0.5, 0.2624], ["In", 0.75, 0.75, 0.2624], ["As", 0.1142, 0.375, 0.2187], ["As", 0.3858, 0.125, 0.2187], ["As", 0.1142, 0.875, 0.2187], ["As", 0.3858, 0.625, 0.2187], ["As", 0.6142, 0.375, 0.2187], ["As", 0.8858, 0.125, 0.2187], ["As", 0.6142, 0.875, 0.2187], ["As", 0.8858, 0.625, 0.2187], ["Al", 0.0, 0.25, 0.175], ["In", 0.25, 0.0, 0.175], ["Al", 0.0, 0.75, 0.175], ["In", 0.25, 0.5, 0.175], ["Al", 0.5, 0.25, 0.175], ["In", 0.75, 0.0, 0.175], ["Al", 0.5, 0.75, 0.175], ["In", 0.75, 0.5, 0.175], ["As", 0.1142, 0.125, 0.1312], ["As", 0.3858, 0.375, 0.1312], ["As", 0.1142, 0.625, 0.1312], ["As", 0.3858, 0.875, 0.1312], ["As", 0.6142, 0.125, 0.1312], ["As", 0.8858, 0.375, 0.1312], ["As", 0.6142, 0.625, 0.1312], ["As", 0.8858, 0.875, 0.1312], ["Al", 0.9922, 0.0046, 0.0872], ["In", 0.2441, 0.2592, 0.0867], ["Al", 0.9988, 0.4999, 0.0847], ["In", 0.2645, 0.7361, 0.0867], ["Al", 0.4976, 0.0055, 0.0872], ["In", 0.756, 0.2477, 0.0836], ["Al", 0.5089, 0.4879, 0.0878], ["In", 0.7596, 0.7462, 0.0858], ["As", 0.0985, 0.3657, 0.0403], ["As", 0.3981, 0.1492, 0.0445], ["As", 0.1273, 0.8867, 0.0518], ["As", 0.4036, 0.6059, 0.0428], ["As", 0.6289, 0.3826, 0.0396], ["As", 0.8773, 0.1102, 0.0357], ["As", 0.6228, 0.8836, 0.0466], ["As", 0.9023, 0.6369, 0.0372], ["Al", 0.0094, 0.2063, 0.9883], ["In", 0.2428, 0.0325, 0.0102], ["Al", 0.0491, 0.769, 0.0003], ["In", 0.2343, 0.5036, 0.0005], ["Al", 0.5322, 0.2455, 0.9924], ["In", 0.7146, 0.0054, 0.9884], ["Al", 0.5461, 0.7393, 0.0041], ["In", 0.7404, 0.5396, 0.9935], ["Al", 0.9368, 0.4722, 0.5899], ["Al", 0.4932, 0.8757, 0.5025], ["Si", 0.9664, 0.3557, 0.8457], ["Al", 0.8223, 0.415, 0.7711], ["Al", 0.8274, 0.8001, 0.6699], ["Al", 0.4882, 0.0772, 0.8208], ["Al", 0.104, 0.6711, 0.9364], ["N", 0.7884, 0.8611, 0.616], ["N", 0.727, 0.6978, 0.6994], ["Al", 0.9706, 0.4304, 0.6864], ["Al", 0.3033, 0.6377, 0.7778], ["N", 0.229, 0.6, 0.5296], ["N", 0.8947, 0.6221, 0.6071], ["Si", 0.6135, 0.6396, 0.5128], ["Al", 0.2214, 0.4535, 0.5596], ["Al", 0.1999, 0.6961, 0.8488], ["N", 0.1202, 0.1069, 0.9691], ["N", 0.9799, 0.4198, 0.7935], ["N", 0.938, 0.8522, 0.8502], ["Al", 0.0944, 0.0951, 0.5109], ["Al", 0.0651, 0.3945, 0.9304], ["Al", 0.3346, 0.8972, 0.8135], ["Al", 0.8614, 0.9922, 0.7307], ["N", 0.5914, 0.2385, 0.5433], ["Al", 0.8696, 0.0813, 0.5437], ["Al", 0.8222, 0.3096, 0.9234], ["N", 0.5443, 0.0057, 0.9024], ["N", 0.0867, 0.3969, 0.8707], ["Al", 0.898, 0.6988, 0.8395], ["Al", 0.0261, 0.669, 0.639], ["N", 0.9597, 0.2912, 0.9474], ["N", 0.5944, 0.9965, 0.4786], ["N", 0.6656, 0.6931, 0.5592], ["N", 0.1748, 0.7075, 0.6158], ["N", 0.3748, 0.91, 0.4648], ["Al", 0.2338, 0.8426, 0.64], ["N", 0.0968, 0.0515, 0.8061], ["Al", 0.0827, 0.924, 0.685], ["Al", 0.866, 0.2534, 0.6212], ["Al", 0.0869, 0.9203, 0.8408], ["N", 0.0123, 0.0152, 0.5576], ["N", 0.3752, 0.8827, 0.6222], ["Al", 0.0909, 0.7131, 0.7106], ["N", 0.8274, 0.394, 0.7113], ["N", 0.5231, 0.5072, 0.5105], ["Al", 0.1723, 0.5187, 0.7098], ["Al", 0.6175, 0.2416, 0.7711], ["Al", 0.6687, 0.43, 0.7175], ["N", 0.219, 0.3591, 0.9466], ["Al", 0.6615, 0.9755, 0.7889], ["Al", 0.8232, 0.491, 0.5002], ["N", 0.9789, 0.7506, 0.54], ["N", 0.6055, 0.0165, 0.6256], ["N", 0.1953, 0.1964, 0.8758], ["Al", 0.3972, 0.6086, 0.5251], ["N", 0.0502, 0.5725, 0.6808], ["Al", 0.6181, 0.6292, 0.8654], ["N", 0.6982, 0.9623, 0.8466], ["Al", 0.7142, 0.0371, 0.8971], ["Al", 0.6454, 0.8323, 0.7152], ["Al", 0.7239, 0.3096, 0.5671], ["N", 0.3124, 0.557, 0.6839], ["N", 0.3712, 0.3339, 0.7184], ["N", 0.5677, 0.1061, 0.9696], ["Al", 0.3388, 0.1342, 0.8723], ["Al", 0.4335, 0.0193, 0.9446], ["N", 0.0507, 0.2369, 0.4966], ["N", 0.1106, 0.3745, 0.7191], ["Al", 0.7423, 0.5763, 0.5885], ["N", 0.3742, 0.7834, 0.7694], ["N", 0.834, 0.1432, 0.6591], ["Al", 0.3609, 0.8019, 0.716], ["N", 0.4299, 0.0903, 0.6713], ["N", 0.5013, 0.5692, 0.9034], ["N", 0.8194, 0.0267, 0.7816], ["Si", 0.0707, 0.0877, 0.7548], ["Al", 0.286, 0.0933, 0.6461], ["N", 0.7917, 0.9234, 0.9274], ["Al", 0.0188, 0.2908, 0.5461], ["N", 0.988, 0.2088, 0.7586], ["Al", 0.0715, 0.8818, 0.5365], ["Al", 0.7297, 0.7696, 0.9214], ["N", 0.1244, 0.2175, 0.5808], ["N", 0.6102, 0.401, 0.8653], ["N", 0.4138, 0.5274, 0.7572], ["N", 0.2133, 0.819, 0.695], ["Al", 0.5231, 0.698, 0.9317], ["Si", 0.5437, 0.5113, 0.7872], ["N", 0.6558, 0.8185, 0.7692], ["N", 0.5055, 0.8115, 0.6894], ["Al", 0.6599, 0.9244, 0.5837], ["Al", 0.8704, 0.7642, 0.5824], ["N", 0.8751, 0.076, 0.4855], ["Si", 0.0725, 0.3258, 0.7666], ["N", 0.6178, 0.5687, 0.6226], ["N", 0.7442, 0.4485, 0.939], ["N", 0.0469, 0.64, 0.839], ["N", 0.6229, 0.2727, 0.7146], ["Al", 0.2755, 0.1925, 0.5559], ["N", 0.9459, 0.2135, 0.8422], ["Al", 0.3551, 0.5533, 0.8769], ["Al", 0.5364, 0.6629, 0.5902], ["Si", 0.3711, 0.9518, 0.5778], ["N", 0.7601, 0.9293, 0.6964], ["N", 0.203, 0.1335, 0.7386], ["Al", 0.2033, 0.1974, 0.934], ["N", 0.7942, 0.4583, 0.5553], ["N", 0.4039, 0.3402, 0.475], ["N", 0.6782, 0.5089, 0.7638], ["Al", 0.8476, 0.5293, 0.9059], ["N", 0.5125, 0.3266, 0.9446], ["N", 0.5011, 0.9491, 0.552], ["N", 0.5495, 0.4921, 0.6887], ["N", 0.8457, 0.8495, 0.4678], ["N", 0.8703, 0.229, 0.5657], ["N", 0.7235, 0.3319, 0.6265], ["N", 0.2155, 0.3114, 0.795], ["Al", 0.4977, 0.1413, 0.6194], ["N", 0.3586, 0.1561, 0.9274], ["N", 0.0555, 0.4489, 0.5532], ["Al", 0.5927, 0.0808, 0.5294], ["Al", 0.2335, 0.1382, 0.7928], ["Al", 0.4854, 0.9426, 0.6566], ["N", 0.2144, 0.8418, 0.8386], ["N", 0.8765, 0.6526, 0.785], ["N", 0.057, 0.0003, 0.8906], ["N", 0.0111, 0.9862, 0.7262], ["N", 0.0019, 0.5491, 0.9256], ["N", 0.7873, 0.6583, 0.8813], ["Al", 0.7512, 0.0134, 0.6497], ["Al", 0.3563, 0.374, 0.773], ["Al", 0.2928, 0.7845, 0.9678], ["N", 0.9746, 0.3686, 0.6333], ["N", 0.7324, 0.0032, 0.5438], ["Al", 0.2778, 0.5849, 0.6307], ["Al", 0.7563, 0.2618, 0.6835], ["Al", 0.8856, 0.7146, 0.4939], ["N", 0.5731, 0.0965, 0.7776], ["Al", 0.2596, 0.9609, 0.4971], ["Al", 0.7319, 0.3094, 0.8533], ["N", 0.4871, 0.1957, 0.8594], ["Si", 0.49, 0.3386, 0.849], ["Al", 0.477, 0.2348, 0.6917], ["N", 0.2838, 0.9364, 0.9538], ["N", 0.2543, 0.1149, 0.5088], ["N", 0.491, 0.8985, 0.8268], ["N", 0.362, 0.3878, 0.872], ["N", 0.2265, 0.4472, 0.6145], ["Al", 0.4715, 0.3404, 0.5251], ["Al", 0.3658, 0.3289, 0.9263], ["Si", 0.413, 0.4802, 0.708], ["N", 0.2543, 0.8788, 0.5487], ["Al", 0.7427, 0.6679, 0.7588], ["N", 0.3399, 0.3371, 0.559], ["Al", 0.5573, 0.1821, 0.9142], ["N", 0.4956, 0.7216, 0.5042], ["N", 0.4824, 0.2978, 0.6367], ["N", 0.1002, 0.9476, 0.4868], ["N", 0.5948, 0.7751, 0.8904], ["N", 0.8527, 0.4011, 0.8722], ["N", 0.2353, 0.2425, 0.6522], ["Al", 0.0873, 0.5473, 0.8783], ["Al", 0.7518, 0.9706, 0.4883], ["Al", 0.219, 0.3371, 0.8519], ["N", 0.963, 0.5752, 0.4838], ["Al", 0.1313, 0.9672, 0.9382], ["N", 0.3001, 0.5934, 0.8281], ["Al", 0.0873, 0.073, 0.5997], ["N", 0.7211, 0.1977, 0.8992], ["Al", 0.2265, 0.2605, 0.7068], ["Al", 0.5932, 0.4417, 0.9186], ["N", 0.6586, 0.6929, 0.9663], ["Al", 0.0672, 0.5874, 0.524], ["N", 0.1499, 0.6214, 0.7532], ["Al", 0.2558, 0.723, 0.568], ["N", 0.3536, 0.0965, 0.5917], ["N", 0.1784, 0.6813, 0.9849], ["Al", 0.9208, 0.2219, 0.47], ["Si", 0.5723, 0.9011, 0.8685], ["Al", 0.8739, 0.178, 0.7951], ["Al", 0.8384, 0.9403, 0.8263], ["N", 0.2155, 0.627, 0.8998], ["Al", 0.605, 0.6359, 0.6735], ["N", 0.3877, 0.6386, 0.5834], ["N", 0.5009, 0.3609, 0.797], ["Al", 0.5922, 0.4127, 0.6384], ["N", 0.754, 0.2857, 0.7966], ["N", 0.3355, 0.0594, 0.8215], ["N", 0.9874, 0.7939, 0.6734], ["N", 0.8557, 0.3706, 0.4626], ["Al", 0.3398, 0.335, 0.6182], ["Al", 0.0649, 0.1278, 0.8579], ["N", 0.557, 0.6298, 0.8155], ["N", 0.7388, 0.627, 0.4859], ["Al", 0.5205, 0.771, 0.7943], ["Al", 0.1253, 0.3237, 0.6244], ["Al", 0.9419, 0.8979, 0.9071], ["Al", 0.0216, 0.586, 0.7885], ["N", 0.0377, 0.8241, 0.9457], ["N", 0.4394, 0.768, 0.9678], ["N", 0.1549, 0.9924, 0.6402]]}, "definitions": "The barrier for holes is the channel's valence edge less the insulator's, and that for electrons is the insulator's conduction edge less the channel's. By our own rule, the glass's valence edge passes over one filled level for every 20 anions, which in oxides usually puts it 0.2 to 0.7 eV under the highest, and with nitrogen can put it further. Its conduction edge passes over up to as many empty levels that are spread over fewer than ten atoms.", "run_times": ["r²SCAN and HSE06 on the channel's crystal in our DFT code (8 atoms): 322 s on 16 vCPUs (Intel Xeon).", "melt, quench and vibrations of the glass with PET-MAD, 6 runs (132 atoms): 1,127 to 1,235 s each on 4 vCPUs (Intel Xeon).", "r²SCAN relaxation of the glass in our DFT code, 6 runs (132 atoms): 92 to 486 s each on 16 vCPUs (AMD EPYC, Intel Xeon).", "levels of the glass in our DFT code, once with HSE06 and twice with dielectric-dependent PBE0, 6 runs (132 atoms): 131 to 229 s each on 16 vCPUs (AMD EPYC, Intel Xeon).", "melt and quench of the insulator on the channel with PET-MAD, 10 runs (289 atoms): 1,170 to 1,772 s each on 16 vCPUs (AMD EPYC, Intel Xeon).", "r²SCAN relaxation of the stack in our DFT code, 10 runs (289 atoms): 226 to 484 s each on 16 vCPUs (Intel Xeon)."]}